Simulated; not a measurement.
{"formula": "Mg2PdGa6", "space_group": "C2/m", "property": "orbital make-up of the electronic states", "method": {"name": "r²SCAN, with Löwdin's projections of the states", "program": "our DFT code", "known_error": "In our tests on 61 crystals, our DFT code and VASP agreed within 0.05 eV on a centre and 1 point on a share nine times in ten, but another choice of orbitals often changes a share by 10 to 60% of itself, and typically moves a centre by 0.1 eV, or by 0.3 for an early metal's d and 0.7 for a metal's p."}, "notes": ["Our DFT code projects the states on free atoms' orbitals, made orthogonal by Löwdin's method, and our own script averages over energy, so counts and shares are approximate.", "A shell's centre is the mean energy of the middle 80% of its filled states, over all its element's atoms, and its marks are the means around their 10% and 90% points. Its count includes its share of the bonds, so a formally empty shell has one too.", "Energies are from the Fermi level, and states are counted down to −12 eV, or −17 for Ga 4s and Ga 4p. A shell may have gaps between its marks, so its centre is a mean and needn't be a level. Weight in a distant band can pull a mark far out, and the centre too.", "Densities of states are of both spins, and are converged to about 5%, except beside narrow peaks and in dips. Those at the Fermi level are averaged over about 0.1 eV, so beside a steep edge they take in its tail.", "The rest of the states lies in shells that aren't named, such as most elements' outer s, or in no orbital, as between the atoms. Most metals' empty p shells aren't projected on, so their neighbours' counts and shares take in part of that weight."], "values": {"filled_shells": {"Pd 4d": {"electrons_per_atom": 9.3, "centre_eV": -3.94, "lower_mark_eV": -5.4, "upper_mark_eV": -2.4}, "Ga 4s": {"electrons_per_atom": 1.1, "centre_eV": -6.47, "lower_mark_eV": -10.7, "upper_mark_eV": -1.5}, "Ga 4p": {"electrons_per_atom": 2.3, "centre_eV": -4.02, "lower_mark_eV": -8.9, "upper_mark_eV": -0.8}}, "states_at_the_fermi_level_per_eV_per_atom": 0.3, "mean_states_per_eV_per_atom_in_ranges_from_the_fermi_level": {"−1.5 to 0 eV": 0.32, "−0.3 to 0 eV": 0.32, "0 to 0.3 eV": 0.3, "0 to 1.5 eV": 0.32}, "shares_at_the_fermi_level_percent": {"Ga 4p": 59, "Ga 4s": 21, "Pd 4d": 7, "the rest": 13}, "states_at_the_fermi_level_per_eV_per_atom_of_its_element": {"Pd 4d": 0.18, "Ga 4s": 0.094, "Ga 4p": 0.26}}, "structure": {"cell": {"a": 9.413, "b": 5.367, "c": 6.252, "beta": 90.08}, "sites": [["Mg", "4i", 0.3348, 0, 0.0892], ["Pd", "2a", 0, 0, 0], ["Ga", "4i", 0.1704, 0, 0.6731], ["Ga", "8j", 0.0863, 0.2561, 0.3289]], "relaxed_in": "r²SCAN", "starting_structure": "a calculated one from the Alexandria database"}, "ground_state": {"method": "r²SCAN", "program": "our DFT code", "energy_above_hull_meV_per_atom": 57, "magnetic_order": "none"}, "notes_on_the_results": {"notes": ["Within 1.5 eV of the Fermi level the density of states, per eV and atom and averaged over about 0.1 eV, is highest (0.37) at +0.50 eV. Within 1.5 eV of the Fermi level it is lowest (0.25) at +0.75 eV.", "The remaining notes are on the crystal's structure and ground state.", "The crystal's structure is within 0.1 Å of space group P-3m1."]}, "run_times": {"this_property": ["Our DFT code, r²SCAN single point with density of states (9 atoms, 384 k-points, 2,156-point k-mesh for the density of states): 32 s on 16 vCPUs (AMD EPYC)."]}}